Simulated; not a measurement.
{"formula": "Pb4SnPoS4", "space_group": "R3m", "property": "electric field gradients and quadrupole couplings", "method": {"name": "r²SCAN+rVV10", "program": "dft", "known_error": "In our tests on 74 crystals, 83 quadrupole couplings of various elements lay typically 10% from the measured ones, and within 25% four times in five, though small ones can be far off."}, "notes": ["The gradients are for atoms at rest. Vzz is the tensor's principal value of largest size. A coupling is the size of eQVzz/h, for the isotope's tabulated quadrupole moment Q (Stone, IAEA, INDC(NDS)-0833, 2021). A site's number counts its element's sites in the structure's order.", "Spin–orbit coupling is left out, which can move the gradients at and beside Pb, Sn and Po. In our tests it moved some heavy elements' by next to nothing, and Bi's in Bi₂Se₃ by over half.", "The remaining notes are on the crystal's structure and ground state.", "Nearly all the compounds of Po from which the hull is built are copies of like elements' compounds, so a missing competing phase is likelier than usual.", "Without spin–orbit coupling, the gap in r²SCAN+rVV10 of a compound of Pb, Bi or Po can be far wider than the real one, as it is in PbTe and Bi₂Te₃.", "With spin–orbit coupling a gap in r²SCAN+rVV10 is usually too narrow, so it needn't be nearer the real one than the gap without."], "values": {"sites": {"Pb1": {"Vzz_1e21_V_per_m2": -2.36, "asymmetry": 0.0}, "Pb2": {"Vzz_1e21_V_per_m2": 0.34, "asymmetry": 0.0}, "Pb3": {"Vzz_1e21_V_per_m2": 0.84, "asymmetry": 0.0}, "Pb4": {"Vzz_1e21_V_per_m2": 0.71, "asymmetry": 0.0}, "Sn": {"Vzz_1e21_V_per_m2": -0.88, "asymmetry": 0.0}, "Po": {"Vzz_1e21_V_per_m2": 32.2, "asymmetry": 0.0}, "S1": {"Vzz_1e21_V_per_m2": -0.88, "asymmetry": 0.0, "Vzz_axis": "along c", "isotope": "33S", "quadrupole_coupling_size_MHz": 1.48, "highest_NQR_line_MHz": 0.742}, "S2": {"Vzz_1e21_V_per_m2": -0.91, "asymmetry": 0.0, "Vzz_axis": "along c", "isotope": "33S", "quadrupole_coupling_size_MHz": 1.52, "highest_NQR_line_MHz": 0.762}, "S3": {"Vzz_1e21_V_per_m2": -1.0, "asymmetry": 0.0, "Vzz_axis": "along c", "isotope": "33S", "quadrupole_coupling_size_MHz": 1.67, "highest_NQR_line_MHz": 0.837}, "S4": {"Vzz_1e21_V_per_m2": -1.72, "asymmetry": 0.0, "Vzz_axis": "along c", "isotope": "33S", "quadrupole_coupling_size_MHz": 2.88, "highest_NQR_line_MHz": 1.44}}}, "structure": {"cell": {"a": 4.279, "c": 52.235}, "sites": [["Pb", "3a", 0, 0, 0], ["Pb", "3a", 0, 0, 0.1921], ["Pb", "3a", 0, 0, 0.3972], ["Pb", "3a", 0, 0, 0.7947], ["Sn", "3a", 0, 0, 0.5871], ["Po", "3a", 0, 0, 0.2921], ["S", "3a", 0, 0, 0.0956], ["S", "3a", 0, 0, 0.4932], ["S", "3a", 0, 0, 0.698], ["S", "3a", 0, 0, 0.8907]], "relaxed_in": "r²SCAN+rVV10", "starting_structure": "a guess, made by putting other elements into another crystal's structure, with its cell estimated from like compounds, by learned potentials and a fit to DFT's volumes"}, "ground_state": {"method": "r²SCAN+rVV10", "program": "dft", "energy_above_hull_meV_per_atom": 37, "magnetic_order": "none"}, "notes_on_the_results": {"notes": ["By Löwdin's projections, S2's p orbital along the axis of Vzz holds 1.58 electrons, and the two across it 1.56 each on average; S3's p orbital along the axis of Vzz holds 1.57 electrons, and the two across it 1.55 each on average; S4's p orbital along the axis of Vzz holds 1.57 electrons, and the two across it 1.53 each on average. These counts move charge from anions to cations, so they compare only between sites with like neighbours, and to about 0.03 electron. In our tests an imbalance of under 0.2 electron followed the gradient poorly.", "We haven't compared a gradient at Pb1, Pb2, Pb3, Pb4 and Po with measurement, so the known error doesn't cover it."]}, "run_times": {"this_property": ["r²SCAN+rVV10 single point with electric field gradients (10 atoms, 169 k-points): 18 s on 4 vCPUs (AMD EPYC).", "r²SCAN+rVV10 single point (10 atoms, 169 k-points): 20 s on 4 vCPUs (AMD EPYC).", "Together these used 2.5 vCPU-minutes."]}}